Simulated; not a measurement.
{"formula": "Ag5Zn6Al", "space_group": "Immm", "property": "Bader charges", "method": {"name": "r²SCAN, with Bader's analysis of the density", "program": "our DFT code", "known_error": "In our tests on over 100 crystals, our DFT code's and VASP's mean charges of an element differed by 0.01 e in the median, and by about 0.3 e at most, in perchlorates, where our DFT code's match a calculation with all the electrons."}, "notes": ["Sites are numbered by element in the order of the structure's list, and are given only where an element's atoms differ by 0.05 e or more.", "A Bader charge is not an oxidation state: in a salt it's usually smaller, and in an alloy it also counts how the atoms share the space.", "Our own script averages the atoms' charges, and gives any maximum of the density on a bond between two like atoms of a non-metal or metalloid to those atoms.", "Electrons between the atoms, as in an electride, count as an atom's unless the density has a maximum there."], "structure": {"cell": {"a": 4.061, "b": 7.471, "c": 12.219}, "sites": [["Ag", "2a", 0, 0, 0], ["Ag", "4i", 0, 0, 0.3361], ["Ag", "4j", 0.5, 0, 0.166], ["Zn", "4h", 0, 0.2493, 0.5], ["Zn", "8l", 0, 0.2503, 0.1659], ["Al", "2d", 0.5, 0, 0.5]], "relaxed_in": "r²SCAN", "starting_structure": "a calculated one from the Alexandria database"}, "values": {"mean_charges_e": {"Ag": -0.33, "Zn": 0.14, "Al": 0.77}, "charges_of_unlike_sites_e": {"Ag1": -0.24, "Ag2": -0.45, "Ag3": -0.25, "Zn1": 0.07, "Zn2": 0.18}, "mean_basin_volumes_Å3": {"Ag": 17.8, "Zn": 13.9, "Al": 12.6}}, "ground_state": {"method": "r²SCAN", "program": "our DFT code", "energy_above_hull_meV_per_atom": 38, "magnetic_order": "none"}, "notes_on_the_results": {"notes": ["The remaining notes are on the crystal's structure and ground state.", "The crystal's relaxation began in space group C2/m with 12 atoms in the primitive cell, and ended within 0.03 Å of the higher symmetry of space group Immm."]}, "run_times": {"this_property": ["Our DFT code, r²SCAN single point with Bader charges (12 atoms, 480 k-points): 82 s on 16 vCPUs (Intel Xeon)."]}}